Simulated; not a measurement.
{"formula": "BaRh3GeB", "space_group": "Cmcm", "property": "electric field gradients and quadrupole couplings", "method": {"name": "r²SCAN", "program": "dft", "known_error": "In our tests on 74 crystals, 83 quadrupole couplings of various elements lay typically 10% from the measured ones, and within 25% four times in five, though small ones can be far off."}, "notes": ["The gradients are for atoms at rest. Vzz is the tensor's principal value of largest size. A coupling is the size of eQVzz/h, for the isotope's tabulated quadrupole moment Q (Stone, IAEA, INDC(NDS)-0833, 2021). A site's number counts its element's sites in the structure's order."], "caution": "Some of these results are doubtful; see the notes after them.", "structure": {"cell": {"a": 5.901, "b": 12.459, "c": 5.839}, "sites": [["Ba", "4c", 0, 0.25, 0.25], ["Rh", "4c", 0, 0.6963, 0.25], ["Rh", "8e", 0.2595, 0, 0], ["Ge", "4c", 0, 0.8945, 0.25], ["B", "4c", 0, 0.5344, 0.25]], "relaxed_in": "r²SCAN", "starting_structure": "a calculated one from the Alexandria database"}, "values": {"sites": {"Ba": {"Vzz_1e21_V_per_m2": -4.93, "asymmetry": 0.55, "isotope": "137Ba", "quadrupole_coupling_size_MHz": 28.2, "highest_NQR_line_MHz": 14.8}, "Rh1": {"Vzz_1e21_V_per_m2": -10.6, "asymmetry": 0.2}, "Rh2": {"Vzz_1e21_V_per_m2": 2.73, "asymmetry": 0.64}, "Ge": {"Vzz_1e21_V_per_m2": -10.3, "asymmetry": 0.1, "isotope": "73Ge", "quadrupole_coupling_size_MHz": 49.0, "highest_NQR_line_MHz": 8.16}, "B": {"Vzz_1e21_V_per_m2": 0.34, "asymmetry": 0.0, "Vzz_axis": "along b (towards a neighbouring Rh)", "isotope": "11B", "quadrupole_coupling_size_MHz": 0.33, "highest_NQR_line_MHz": 0.165}}}, "ground_state": {"method": "r²SCAN", "program": "dft", "energy_above_hull_meV_per_atom": 84, "magnetic_order": "none"}, "notes_on_the_results": {"notes": ["By Löwdin's projections, B's p orbital along the axis of Vzz holds 0.75 electrons, and the two across it 0.81 each on average. These counts move charge from anions to cations, so they compare only between sites with like neighbours, and to about 0.03 electron. In our tests an imbalance of under 0.2 electron followed the gradient poorly.", "At Ba, Rh1, Rh2 and Ge, a coarser mesh of k-points may change the gradient by up to a quarter, or by 0.04 × 10²¹ V/m² where it is small."]}, "run_times": {"this_property": ["r²SCAN single point with electric field gradients, 2 runs (12 atoms): 16 s (432 k-points) and 27 s (896 k-points) on 16 vCPUs (Intel Xeon).", "r²SCAN single point (12 atoms, 432 k-points): 18 s on 16 vCPUs (Intel Xeon).", "Together these used 16 vCPU-minutes."]}}